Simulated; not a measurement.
{"film": "amorphous Sn–Zn oxide (Sn:Zn = 1:2)", "defect": "an oxygen vacancy", "series": "Oxygen vacancies in amorphous Sn–Zn oxide (Sn:Zn = 1:2), from site to site", "method": "Plane-wave PAW DFT in our DFT code, at the one k-point (¼, ¼, ¼) and at the film's own fixed lattice. r²SCAN found the structures, with the middle of a smooth cutoff at 330 eV in the searches and then at 540 eV. HSE06, DD-PBE0 and HISS are single points at those structures, at 510 eV. DD-PBE0 has 1/ε∞ = 0.269 of exact exchange, by the film's calculated ε∞, and HISS is a double range-separated hybrid. An even number of electrons was relaxed without spin, and then tested for a lower magnetic state in r²SCAN, but in the hybrids only at saddles with a narrow gap. \"HSE06, relaxed\" is no single point, but has each structure converged again in HSE06. At each charge DFT relaxed starting structures about the site, and for a full shell that stayed there a learned potential proposed more. The lowest form at the site was taken, which needn't be the lowest in the cell. Where hops were searched, it then settled, step by step, into any lower minimum that it reaches with its electrons kept, either over less than 0.2 eV or, if that minimum is no hop away, by a way no higher than its lowest hop. Values are for the settled form unless they say otherwise. A vacancy lies at that O site of the perfect film which is left over when all O are matched to those by the least movement, so it can move while trapped electrons stay on some of the same metals. An ionised one often settles at another site, and its main level then includes that move. Annealing, which wasn't done, would let an ionised one find lower sites and the glass close up further about it, and so raise its levels. Where no other start held two electrons, some moved metals or an O by 1 to 3 Å to make room for them, and how fast such a form arises is unknown. A formation energy has the Fermi level at the conduction edge, counts O from ½O₂ and H from ½H₂ at rest, and has Kumagai and Oba's correction for a charge's images. A level (q/q′) is the Fermi level at which those charges tie. Levels are counted from the same method's conduction edge in the perfect cell, with its atoms at rest, so a negative one is in the gap and a positive one in the band. That edge is at Γ, from a 2×2×2 mesh. Electrons that spread over more than a quarter of the atoms are the band's, and give no value. Atoms' shares and charges, lengths and harmonic wavenumbers are r²SCAN's. A free energy adds the ideal gas and three modes for each atom that comes or goes, and no other change in the film's vibrations or edges. To see whether the glass itself had relaxed, each full shell's form was undone, with any missing O put back in the best of up to 25 holes. A form one hop away wasn't, and may include such a gain. It's the end of one of the lowest few hops, and others may end lower. A metal counts as bonded to O and to H within 2.6 and 2.35 Å for Sn and 2.5 and 2.25 Å for Zn. A bond to O is broken or made if it passes that by 0.15 Å on both sides. Coordinates are in Å from the O, the vacant site, the H or the middle of two H.", "film's_making": "The film is modelled by 6 cubic and periodic cells of 154 atoms, with no surface and no hydrogen of their own. They're fully oxidised (Sn at +4, Zn at +2), so no cation dopes them, and they have no carriers. A learned potential cooled each from a melt, at 30 K/ps from 1,900 to 700 K, at no pressure. Its cations began mixed at random, and cells so small can't show whether they would separate. 1 more of this film's cells was dropped for beginning to crystallise. r²SCAN relaxed the cells to zero pressure, though a cube keeps a shear stress, mostly of 1 to 2 GPa, and aged them: it put a vacancy (neutral, and +2) or a proton at each O, or a hydride beside each metal atom, relaxed, undid that and relaxed again, and kept forms that were over 0.04 eV lower with no O–O or metal–metal bond. A wider search can still find lower ones. A sputtered or ALD film isn't made so, and its structure may differ.", "known_errors": "A random sample of defects was repeated, across some tens of amorphous oxides of In or Sn with various other cations. At the same structures, 34 r²SCAN levels differed in VASP by 0.03 eV, and 70 formation energies by 0.05 (root mean squares; 2 and 4% of the gap). From each method's conduction edge, 136 levels lay on average 0.53 eV higher in r²SCAN than in the RPA with G₀W₀'s edge, and 0.38 higher in HSE06 (20 and 14% of G₀W₀'s gap). DD-PBE0's and HISS's differed from the RPA's by 2 and 4% of it (root mean squares), though their gaps are 19 and 23% wider. None of those was a one-electron level, or that of a hydroxyl's own search. The following tests are of the same methods in amorphous In–Ga–Zn oxides, and not in this film. At 34 sites r²SCAN's search was repeated with twice the effort and another seed. Of their 60 forms, 49 kept their energy within 0.05 eV. Seven came out lower, by up to 0.4 eV (about 30% of r²SCAN's gap), and four higher, by up to 0.75. Forms in five compositions were relaxed again in cells eight times as large, in r²SCAN at the lower cutoff and with no new search. Some bare vacancies then gave their electrons to the band, and fell by 0.4 to 1.5 eV (30% of r²SCAN's gap or more), so the small cell can hold forms that a film wouldn't. They were all three neutral ones whose filled level lay within 0.3 eV of the conduction edge, three of 13 from there to 0.7, and seven of nine at +1 within 0.6, but none of 13 deeper forms. With electrons kept at the defect, 39 levels moved by 0.05 eV (root mean square; 4% of that gap), and 81 formation energies by 0.06, but 20 others, in which more than five atoms move over 0.5 Å, by 0.18 (15%). Where the ionised vacancy barely stays at its site, how far it settles depends on the search. ", "lab_check": "Nothing that this method gives for defects in this film has been checked against measurements. Against six measured amorphous oxides with Sn or Mg, HSE06's gaps were on average 31% too narrow, and HISS's and DD-PBE0's 12 and 15% off (root mean squares). What follows is of the same method in oxides of In, Ga and Zn alone. We found no measured thermodynamic level or formation energy of this defect in an amorphous film, so those and their trends with composition are unchecked. In crystalline ZnO, each method makes the vacancy deep, with no stable +1 charge, as is observed. Its filled level's depth there was 32% (1.0 eV) less than its absorption peak's energy in HSE06, which misses our bar of 0.8 eV, and 9 to 11% less in DD-PBE0 and HISS. With no bar set, 53 neutral vacancies' filled levels in amorphous InGaZnO₄ were compared with the mean optical depths of states in two sorts of transistor, which were put down to vacancies only by comparison with DFT. On average HSE06's were 17 and 31% too shallow, DD-PBE0's 36 and 13% too deep, and HISS's within 15%. HSE06's gap of amorphous InGaZnO₄ is 21% under measured ones, and DD-PBE0's and HISS's are 8 to 9% over.", "cell": {"atoms": "Sn22 Zn44 O88", "side_Å": 12.39, "film's_density_g/cm³": 5.98}, "site": "cell 2, site 151 (Sn2Zn), an O that was chosen at random, apart from its cell's others, but its defect then led to a lower form of the cell, in which it needn't be a typical one", "that_O_in_the_perfect_film": {"its_metals_(and_how_many_O_each_has)": "Zn at 2.00 Å (4 O), Sn at 2.04 Å (5 O), Sn at 2.07 Å (5 O)", "Bader_charge_e": -1.29, "electron's_potential_energy_over_the_mean_at_O_eV": -0.26, "atoms_within_3.5_Å_xyz": "O 0.00 0.00 0.00; Zn 1.03 1.19 1.23; Sn -0.69 -1.92 0.02; Sn 0.15 0.32 -2.03; O 0.25 -1.80 -1.88; O -1.67 -1.39 1.72; O -1.77 1.10 -2.01; O 1.50 1.75 -1.78; O 0.38 1.01 3.07; O 0.58 -3.04 1.06; Zn -1.08 -0.24 3.15; O 2.93 1.23 1.06; Zn -3.08 1.26 -0.59; O 0.81 3.15 0.93"}, "cell's_gap_eV": {"r²SCAN": 1.22, "HSE06": 2.34, "DD-PBE0": 3.21, "HISS": 3.22, "HSE06, relaxed": 2.42}, "calculated_static_permittivity_in_the_correction": 14.5, "charges": [{"charge": "+2", "starting_structures": "27, of which 4 went to another place or bonding", "has_settled_at_another_O_site": {"its_metals_(and_how_many_O_each_has)": "Zn at 1.90 Å (4 O), Zn at 1.91 Å (4 O), Zn at 1.92 Å (4 O), Zn at 2.28 Å (5 O)", "Bader_charge_e": -1.28, "electron's_potential_energy_over_the_mean_at_O_eV": 0.4}, "from_the_chosen_site_Å": 8.18, "film's_change": {"furthest_move": "O by 3.27 Å", "move_over_0.5_Å": "5 O and 3 Zn", "bonds_broken": "2 Sn–O and 9 Zn–O", "bonds_made": "4 Sn–O and 8 Zn–O"}, "atoms_within_3.5_Å_xyz": "Zn 1.57 -0.80 -0.24; Zn -0.32 0.94 -1.75; O 0.14 -2.31 -0.02; O 0.76 -0.72 -2.07; O -0.31 2.38 -0.25; O 2.16 0.96 0.55; Zn -1.52 1.51 1.24; O -2.35 -0.20 1.08; Zn -1.29 -1.90 1.24; O -2.32 0.95 -1.76; O -0.21 -1.39 2.84; Sn 1.25 2.76 1.01; Zn -0.10 -2.57 -2.08; Zn -3.26 -0.49 -0.61; O -0.22 2.19 2.56", "formation_energy_eV": {"r²SCAN": 2.25, "HSE06": 2.4, "DD-PBE0": 3.19, "HISS": 3.46, "HSE06, relaxed": 2.49}, "of_which_the_images'_correction_in_r²SCAN_eV": 0.36, "formation_energy_at_the_chosen_site,_before_it_settles_eV": {"r²SCAN": 3.3, "HSE06": 3.5, "DD-PBE0": 4.29, "HISS": 4.5, "HSE06, relaxed": 3.6}}, {"charge": "+1", "starting_structures": "4, of which 3 gave electrons to the conduction band", "film's_change": {"furthest_move": "Zn by 0.54 Å", "move_over_0.5_Å": "1 Zn", "bonds_broken": "1 Zn–O"}, "trapped_electrons'_Kohn–Sham_level_eV": {"r²SCAN": -0.65, "HSE06": -1.21, "DD-PBE0": -2.0, "HISS": -1.74, "HSE06, relaxed": -1.18}, "formation_energy_eV": {"r²SCAN": 4.14, "HSE06": 4.19, "DD-PBE0": 4.6, "HISS": 4.86, "HSE06, relaxed": 4.24}, "of_which_the_images'_correction_in_r²SCAN_eV": 0.11}, {"charge": "0", "starting_structures": "29, of which 5 gave electrons to the conduction band", "film's_change": {"furthest_move": "O by 1.55 Å", "move_over_0.5_Å": "7 O, 3 Zn and 1 Sn", "bonds_broken": "1 Sn–O and 6 Zn–O", "bonds_made": "2 Sn–O and 5 Zn–O"}, "atoms_within_3.5_Å_xyz": "Sn 0.02 0.82 -1.47; Sn -0.55 -1.86 -0.22; O 0.02 2.02 0.33; O -1.55 -1.29 1.59; Zn 1.25 1.78 1.85; O 0.55 -2.25 -1.96; O -1.87 1.47 -1.92; O 1.72 1.81 -2.06; O 0.56 -3.05 0.98; Zn -1.05 -0.17 3.08; O 2.96 1.35 1.21", "trapped_electrons'_Kohn–Sham_level_eV": {"HSE06": -2.13, "DD-PBE0": -2.96, "HISS": -2.82, "HSE06, relaxed": -2.19}, "formation_energy_eV": {"r²SCAN": 3.2, "HSE06": 3.11, "DD-PBE0": 3.16, "HISS": 3.53, "HSE06, relaxed": 3.13}}], "level_(+2/0)_from_the_conduction_edge_eV": {"r²SCAN": 0.48, "HSE06": 0.36, "DD-PBE0": -0.01, "HISS": 0.04, "HSE06, relaxed": 0.32}, "stable_charge_at_the_conduction_edge,_before_any_hop": {"r²SCAN": "+2", "HSE06": "+2", "DD-PBE0": "0", "HISS": "+2", "HSE06, relaxed": "+2"}, "those_methods_agree_on_it": false, "levels_with_every_charge_at_the_chosen_site_eV": {"(+2/0)": {"r²SCAN": -0.05, "HSE06": -0.19, "DD-PBE0": -0.56, "HISS": -0.49, "HSE06, relaxed": -0.23}, "(+2/+1)": {"r²SCAN": 0.84, "HSE06": 0.69, "DD-PBE0": 0.31, "HISS": 0.35, "HSE06, relaxed": 0.65}, "(+1/0)": {"r²SCAN": -0.93, "HSE06": -1.07, "DD-PBE0": -1.43, "HISS": -1.32, "HSE06, relaxed": -1.11}}, "correlation_energy_U_there,_the_second_electron's_level_less_the_first's_eV": {"r²SCAN": -1.77, "HSE06": -1.76, "DD-PBE0": -1.74, "HISS": -1.67, "HSE06, relaxed": -1.76}, "notes": ["Adding this defect and undoing it lowered the cell by 0.43 eV in r²SCAN, so the search began again from the lower cell, in which the chosen O may have moved, and all values are counted from that.", "At charge +2, the film doesn't go back once the defect is undone, but in r²SCAN stays 0.19 eV over where it began.", "At charge 0, the film doesn't go back once the defect is undone, but in r²SCAN stays 0.75 eV over where it began."], "note_on_the_runs": "A run of rough relaxations has up to four, with the time of all and the steps of the longest.", "run_times": ["rough r²SCAN relaxations of a search, in our DFT code, 117 runs (153 to 154 atoms): 57 to 2,196 s each on 4 vCPUs (AMD EPYC, AMD EPYC 9755, Intel Xeon).", "relaxations with a learned potential, and not DFT, 6 runs (153 atoms): 4 to 7 s each on one shared H100.", "r²SCAN relaxation and single point, in our DFT code, 10 runs (153 to 154 atoms): 118 to 465 s each on 8 vCPUs (AMD EPYC, AMD EPYC 9755, Intel Xeon).", "single points in HSE06, DD-PBE0, HISS, with the search for lower states, in our DFT code, 5 runs (153 to 154 atoms): 34 to 139 s each on one H100.", "HSE06 relaxation and single point, in our DFT code, 5 runs (153 to 154 atoms): 20 to 52 s each on one H100.", "the molecule O₂ in each method, in our DFT code (2 atoms): 188 s on 8 vCPUs (Intel Xeon).", "r²SCAN force constants by finite differences, in our DFT code (154 atoms): 165 s on 8 vCPUs (AMD EPYC).", "single points in r²SCAN, HSE06, DD-PBE0, HISS, with the search for lower states, in our DFT code (154 atoms): 122 s on one H100.", "single points in HSE06, with the search for lower states, in our DFT code (154 atoms): 35 s on one H100."]}